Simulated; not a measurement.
{"formula": "K2NpS4", "space_group": "I4/mmm", "property": "electric field gradients and quadrupole couplings", "method": {"name": "r²SCAN+rVV10", "program": "dft", "known_error": "In our tests on 74 crystals, none a known magnet or with a U, 83 quadrupole couplings lay typically 10% from the measured ones, but small ones can be far off, and in four salts with nearly degenerate d orbitals Fe's Mössbauer splittings were mostly 1.6 to 3 times too large."}, "notes": ["The gradients are for atoms at rest. Vzz is the tensor's principal value of largest size. A coupling is the size of eQVzz/h, for the isotope's tabulated quadrupole moment Q (Stone, IAEA, INDC(NDS)-0833, 2021). A site's number counts its element's sites in the structure's order.", "Spin–orbit coupling is left out, which can move the gradients at and beside Np. In our tests it moved some heavy elements' by next to nothing, and Bi's in Bi₂Se₃ by over half.", "The gradients are those of the magnetic state, whose order, uneven filling of the orbitals or slight distortion can give a site a gradient or an asymmetry that the structure's symmetry forbids. Where it makes a site's atoms differ, the largest is given. An NQR line leaves out the hyperfine field of that order, which would split it.", "The remaining notes are on the crystal's structure and ground state.", "A partly filled 5f shell has several states in r²SCAN, and a calculation can end in one that is up to 0.1 eV per atom above the lowest, with another gap and another ranking of the magnetic orders.", "The ground state's moments on neptunium are the spins alone, without the orbital moments that spin–orbit coupling brings. The real moments on neptunium, and their order, may be quite different, or they may vanish.", "r²SCAN puts the filled 5f levels of neptunium too high and the empty ones too low, so the real gap may be much wider than r²SCAN's.", "The ground state's two gaps alone don't show whether spin–orbit coupling has inverted the bands.", "With spin–orbit coupling a gap in r²SCAN+rVV10 is usually too narrow, unless the bands are inverted, so it needn't be nearer the real one than the gap without.", "r²SCAN+rVV10 can choose the wrong magnetic order, or give one to a crystal that really has none."], "values": {"sites": {"K": {"Vzz_1e21_V_per_m2": -0.46, "asymmetry": 0.0, "Vzz_axis": "along c (towards a neighbouring S)", "isotope": "39K", "quadrupole_coupling_size_MHz": 0.674, "highest_NQR_line_MHz": 0.337}, "Np": {"Vzz_1e21_V_per_m2": null}, "S1": {"Vzz_1e21_V_per_m2": -3.35, "asymmetry": 0.05, "isotope": "33S", "quadrupole_coupling_size_MHz": 5.62, "highest_NQR_line_MHz": 2.81}, "S2": {"Vzz_1e21_V_per_m2": 0.8, "asymmetry": 0.01, "isotope": "33S", "quadrupole_coupling_size_MHz": 1.35, "highest_NQR_line_MHz": 0.674}}}, "structure": {"cell": {"a": 5.104, "c": 15.663}, "sites": [["K", "4e", 0, 0, 0.3576], ["Np", "2a", 0, 0, 0], ["S", "4c", 0, 0.5, 0], ["S", "4e", 0, 0, 0.1552]], "relaxed_in": "r²SCAN+rVV10", "starting_structure": "a calculated one from the Alexandria database"}, "ground_state": {"method": "r²SCAN+rVV10", "program": "dft", "energy_above_hull_meV_per_atom": 169, "magnetic_order": "antiferromagnetic"}, "notes_on_the_results": {"notes": ["In 10²¹ V/m², Vzz comes out as −16.1 (asymmetry 0.00) at Np. That isn't given as a value, since the f shell may be partly filled, and this calculation can't be relied on for which of its orbitals are filled."]}, "run_times": {"this_property": ["r²SCAN+rVV10 single point with electric field gradients (14 atoms, 256 k-points, spin-polarised): 66 s on 16 vCPUs (Intel Xeon)."]}}